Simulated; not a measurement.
{"formula": "SrCa2V2O8", "space_group": "R-3", "property": "electronic permittivity and Born charges", "method": {"name": "HSE06 perturbation theory, with the ions held, on the structure from r²SCAN", "program": "dft", "known_error": "In our tests of HSE06 on 19 crystals without moments, the electronic permittivity was typically 2% from the measured one, and at worst 35% too low."}, "notes": ["The indices and the reflectance, at normal incidence, hold well below the gap and above the vibrations, and the polarisability is by Clausius and Mossotti's relation. A single permittivity is a mean over directions, and the single index and the reflectance follow from the mean electronic permittivity. The principal indices are listed lowest first, and the birefringence is their spread.", "Tensors have x along a and y in the plane of a and b, and a Born tensor is that of the atom at its site's listed position, with a row for each direction of the field. An element's sites are numbered in the structure's order.", "The structure's stability wasn't tested in HSE06.", "The remaining notes are on the crystal's structure and ground state.", "In our tests on thirteen oxides of pentavalent V, the gap in r²SCAN was from 13% narrower than the measured one to 30% wider, and more often wider."], "structure": {"cell": {"a": 5.518, "c": 19.304}, "sites": [["Sr", "3a", 0, 0, 0], ["Ca", "6c", 0, 0, 0.1988], ["V", "6c", 0, 0, 0.4084], ["O", "6c", 0, 0, 0.3213], ["O", "18f", 0.0032, 0.427, 0.2296]], "relaxed_in": "r²SCAN", "starting_structure": "a calculated one, made by putting other elements into a structure from the Materials Project or the Crystallography Open Database and relaxing it with the learned potential PET-OMat"}, "values": {"electronic_permittivity": 3.52, "refractive_index": 1.88, "principal_refractive_indices": [1.875, 1.875, 1.878], "birefringence": 0.002, "reflectance_below_the_gap": 0.093, "electronic_polarisability_Å3_per_formula_unit": 18.5, "electronic_permittivity_tensor": [[3.52, 0, 0], [0, 3.52, 0], [0, 0, 3.53]], "born_charges_e": [{"site": "Sr", "mean": 2.56, "tensor": [[2.77, -0.17, 0], [0.17, 2.77, 0], [0, 0, 2.13]]}, {"site": "Ca", "mean": 2.84, "tensor": [[2.66, 0.1, 0], [-0.1, 2.66, 0], [0, 0, 3.2]]}, {"site": "V", "mean": 3.58, "tensor": [[3.54, 0.02, 0], [-0.02, 3.54, 0], [0, 0, 3.65]]}, {"site": "O1", "mean": -1.72, "tensor": [[-0.99, -0.05, 0], [0.05, -0.99, 0], [0, 0, -3.17]]}, {"site": "O2", "mean": -1.99, "tensor": [[-2.19, -0.97, -0.41], [-0.97, -2.21, -0.49], [-0.43, -0.47, -1.58]]}]}, "ground_state": {"method": "r²SCAN", "program": "dft", "energy_above_hull_meV_per_atom": 0, "magnetic_order": "none"}, "run_times": {"this_property": ["HSE06 single point (13 atoms, 16 k-points): 8 s on 16 vCPUs (AMD EPYC).", "HSE06 DFPT permittivity and Born charges with their ground state (13 atoms, 16 k-points, further k-points of its own for the field's response): 30 s on 16 vCPUs (Intel Xeon).", "Together these used 10 vCPU-minutes."]}}